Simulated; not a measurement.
{"material": "amorphous Ge₂₈Se₃₇S₃₅", "nominal_atomic_percent": {"Ge": 28.0, "S": 35.0, "Se": 37.0}, "how_its_cells_were_made": "A learned potential (a NEP) cooled 6 melts of about 100 atoms (starting temperature 1200 K) at 0.7 K/ps, under 0.3 GPa, and another, PET-MAD, annealed them. VASP, in r²SCAN+rVV10 without spin, then relaxed each glass's atoms and volume at 0 K. The melts were cooled under a load, which was chosen to bring six trial glasses near their measured densities. So fast a quench leaves more disorder than a real glass has, and the composition may really crystallise or unmix.", "cell": "Number 3 of 6. One cell's values scatter about the glass's.", "atoms_in_the_cell": {"Ge": 28, "S": 35, "Se": 37}, "structure": {"method": "A learned potential's quench, last relaxed in r²SCAN+rVV10 by our DFT code.", "cubic_cell_side_angstrom": 14.31, "positions_angstrom": {"Ge": [[7.32, 12.86, 12.12], [1.32, 10.76, 9.11], [12.3, 5.96, 1.1], [13.17, 6.29, 10.66], [10.77, 13.72, 4.73], [14.02, 0.74, 12.89], [6.02, 11.08, 6.75], [12.82, 2.5, 10.2], [6.81, 12.94, 8.79], [7.46, 1.28, 13.63], [10.87, 6.85, 3.86], [3.24, 7.18, 2.61], [6.22, 5.67, 0.85], [7.62, 3.73, 7.39], [1.53, 5.54, 0.86], [4.46, 14.05, 6.46], [1.27, 12.05, 12.24], [10.45, 0.83, 12.48], [1.58, 13.33, 1.07], [2.65, 0.96, 3.85], [5.04, 4.55, 9.17], [1.92, 5.73, 8.75], [11.15, 8.47, 10.64], [9.29, 7.53, 0.54], [8.96, 9.77, 12.03], [9.96, 2.09, 7.05], [13.68, 0.16, 3.51], [1.22, 8.83, 6.79]], "S": [[8.53, 2.22, 8.75], [2.27, 11.56, 14.18], [8.44, 8.99, 7.32], [4.0, 6.52, 8.92], [11.69, 1.15, 3.67], [8.88, 2.54, 12.57], [5.26, 6.2, 2.8], [5.92, 10.9, 8.99], [12.14, 11.96, 4.7], [13.37, 2.57, 8.02], [4.49, 2.22, 4.05], [7.58, 12.69, 6.71], [5.68, 0.69, 4.76], [11.78, 4.98, 3.05], [13.99, 10.23, 7.69], [12.62, 7.81, 12.21], [10.13, 8.78, 6.29], [9.06, 7.74, 11.11], [8.1, 11.56, 4.02], [1.0, 10.09, 11.21], [8.7, 3.15, 5.5], [13.9, 4.87, 14.28], [0.44, 1.93, 11.14], [11.34, 0.85, 10.36], [5.42, 3.66, 7.15], [4.16, 11.9, 5.88], [1.07, 6.27, 10.76], [3.12, 13.4, 2.69], [7.2, 7.37, 14.05], [6.64, 12.66, 1.08], [13.55, 12.92, 12.39], [10.41, 6.69, 6.04], [10.46, 5.78, 14.13], [8.42, 13.38, 10.26], [2.68, 13.25, 10.98]], "Se": [[2.11, 3.36, 8.56], [6.66, 8.97, 5.91], [4.78, 5.07, 13.37], [3.01, 9.37, 8.21], [3.57, 3.17, 10.39], [2.46, 7.68, 0.42], [12.16, 1.68, 13.98], [11.8, 4.4, 11.14], [8.84, 7.54, 2.86], [6.74, 10.59, 12.26], [13.68, 12.89, 1.73], [3.61, 9.03, 4.04], [10.11, 9.65, 14.11], [10.63, 14.16, 7.04], [1.49, 13.13, 9.13], [11.72, 3.68, 7.1], [1.74, 0.96, 14.08], [6.5, 2.11, 1.31], [7.78, 4.04, 1.65], [12.66, 8.38, 3.79], [8.78, 13.47, 13.95], [7.29, 10.86, 2.0], [8.84, 13.57, 3.39], [0.7, 2.11, 3.25], [0.75, 6.48, 6.81], [2.24, 0.5, 6.15], [1.45, 9.71, 4.57], [3.1, 3.85, 0.12], [12.15, 7.39, 8.81], [5.1, 0.27, 8.7], [12.8, 8.28, 1.45], [10.58, 10.78, 10.59], [7.04, 4.98, 10.33], [8.11, 5.82, 8.41], [5.64, 0.17, 12.5], [1.52, 5.66, 3.23], [13.95, 13.07, 5.43]]}}, "density": {"method": "The volume that VASP's r²SCAN+rVV10 gave after the learned potential's quench.", "known_error": "It was about 4% under the measured density in 32 chalcogenide glasses and films.", "g_per_cm3": 3.44}, "thermal_conductivity": {"method": "Calculated by the harmonic theory of Allen and Feldman, in r²SCAN+rVV10 without spin, by our plane-wave PAW DFT code. That relaxed the cell's atoms again at its volume, to 0.003 eV/Å, and found its force constants by perturbation theory, at 300 eV and Γ. They were interpolated to 4×4×4 wavevectors, with the long-ranged forces of the Born charges. A mode's diffusivity sums its couplings to the others by the heat flux, and we gave that sum's delta function a Gaussian's standard deviation of 0.53 meV, which is four spacings of the lower half of the modes. The modes have Bose–Einstein statistics, and the structure is frozen at every temperature. Anharmonicity, the long free paths of sound waves, any electrons' heat and a film's interfaces are left out.", "known_error": "It usually reads low, and it failed its check on changes. For about 35 chalcogenide glasses and films at room temperature, it gave a median of about 0.75 of the measured value, and 0.6 to 1.15 for eight in ten. Most bulk selenides read about 0.7, as did Ge₂Sb₂Te₅, the best-measured film, while one laboratory's films and two Te-rich glasses mostly read high. It followed the changes among bulk Ge–Ga–Se glasses, but among like tellurides it did worse than assuming none. Other temperatures are unchecked, and many such glasses soften or crystallise below 600 K.", "at_300_k_w_per_m_k": 0.155, "along_x_y_and_z_at_300_k_w_per_m_k": [0.183, 0.126, 0.155], "by_temperature_w_per_m_k": {"100 K": 0.133, "150 K": 0.144, "200 K": 0.15, "250 K": 0.153, "300 K": 0.155, "400 K": 0.157, "500 K": 0.158, "600 K": 0.158}}, "dielectric_response": {"method": "Perturbation theory in r²SCAN+rVV10 by our DFT code, on one shifted k-point, with the ions' part from the harmonic modes at Γ. One soft mode can dominate that part in a cell.", "known_error": "These weren't checked against measurements, and defect levels in a quenched cell's gap can inflate them. In 99 chalcogenide cells the electronic constant was a median 6% above that of a method in VASP, and the static one 9%.", "electronic_dielectric_constant": 5.32, "static_dielectric_constant": 7.26, "mean_born_charges_e": {"Ge": 2.39, "S": -1.16, "Se": -0.71}}, "run_times": ["r²SCAN+rVV10 relaxation, perturbation theory with a field and Allen–Feldman sums in our DFT code (100 atoms): 524 s on 16 vCPUs (AMD EPYC)."]}